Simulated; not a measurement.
{"what": "Modifying a surface, as before an etch: NH₂ replaced by Br, on GaN(0001), with NH₂ on three in four of the top Ga atoms and NH₃ on the rest", "coverage": "1 exchange in the cell, which is 1.0 per nm², or 1/12 for each (1×1) cell of the unreconstructed face", "series": "The coverage changes, through 1, 3, 6 and 9 in the cell.", "method": "Plane-wave PAW DFT in our DFT code, with a smooth cutoff centred on 570 eV, a Γ-centred 2×2 mesh, a dipole correction, and Gaussian smearing of 0.02 eV, extrapolated to zero. Slabs and gases were relaxed in r²SCAN+rVV10. RPBE, rev-vdW-DF2 and HSE06 are single points on the r²SCAN+rVV10 structures and lattice, and of those only rev-vdW-DF2 has dispersion. The cell keeps the untreated lattice, so a modified layer can be strained. Energies have no zero-point, thermal or spin–orbit terms, and none is a barrier. Each slab's energy had a search for lower electronic states, spin-polarised ones included (a lighter one in HSE06). Each gas is the lowest of a few shapes, in each functional's own lowest spin, which needn't be the measured ground state.", "starting_surface": "Ga₄₈H₃₆N₆₀, over 104.9 Å². The slab was cut from the bulk crystal, with 4 bilayers, and H on three in four of the back's N atoms, which fills its bands. The lowest 2 bilayers and those H are held. The best arrangements from annealing with the learned potential PET-MAD-S were at most 0.01 eV lower in DFT. The slab is undoped, so the field of the crystal's spontaneous polarisation isn't screened by carriers.", "search": "Basin hopping with short anneals, on the learned potentials PET-MAD-XS and PET-MAD-S (1.6), which have no spin, tried 4,385 structures, with the added atoms on the surface, in its bonds and beneath it. The lowest structures on like materials, at a neighbouring coverage (after a further search) and with other added elements were also tried here, first on a learned potential. The surface's own atoms could move, but none was added or lost beyond the exchange, which fixes only the net composition. A structure didn't count if a molecule had come off (but for a hydride that hydrogen bonds hold), if two like added atoms had bonded, if one lay among the held atoms, or if it stood over 6 Å above the starting top. DFT calculated 16 of them and relaxed 15, with PET-MAD-S choosing the optimiser's steps. The lowest in this cell needn't be the real surface's form, nor one that it can reach.", "known_errors": "This surface's values haven't been checked against measurements. On elemental metals, r²SCAN+rVV10 overbound 14 measured adatoms by a mean 12% of their bonds (0.41 eV), and RPBE erred by 5%. Against nine measured enthalpies of reactions among main-group gases, the bare electronic energies were off by a mean 2% (0.16 eV) in r²SCAN+rVV10, 8% in RPBE, 5% in rev-vdW-DF2 and 2% in HSE06. Against four of tungsten's fluorides, which also lack spin–orbit coupling, r²SCAN+rVV10 overbound by a mean 7% (0.9 eV). Removal energies haven't been checked against measurements, and aren't etch rates. They can jump by several eV between coverages, with how well the hole heals. Of about 1,600 whose remaining atoms another calculation also reached, a fifth were over 10% lower with the rest in its lowest known form. RPBE's removal energies can be far below the others'. In one test each on Si, TiN and HfO₂, relaxing the slabs in RPBE at its own volume raised them by 1, 5 and 19% (up to 0.65 eV), which closed under a fifth of that difference. A second search, twice as hard and from another seed, ended over 0.05 eV a cell above or below the first in 3 of 78 plain overlayers, and in 33 of 76 rebuilt layers. Those 33 differed by a median 3% of the mean reaction energy (0.04 eV), and four by over 10%. On the same structures and one k-point, VASP differed from our DFT code by a mean 0.7% in both 173 reaction energies (0.01 eV) and 100 removal energies (0.03 eV).", "lowest_structure_in_r²SCAN+rVV10": "The added atoms lie on the surface, and break none of its back bonds.", "reaction_energies_eV (negative is downhill)": [{"reaction": "NH₂(surface) + HBr(g) → Br(surface) + NH₃(g)", "mean_from_the_starting_surface": {"r²SCAN+rVV10": -1.29, "RPBE": -1.13, "rev-vdW-DF2": -1.23, "HSE06": -1.25}, "methods_on_its_sign": "they agree"}, {"reaction": "NH₂(surface) + 1/2 Br₂(g) → Br(surface) + 1/2 N₂(g) + H₂(g)", "mean_from_the_starting_surface": {"r²SCAN+rVV10": -0.81, "RPBE": -0.8, "rev-vdW-DF2": -0.83, "HSE06": -0.68}, "methods_on_its_sign": "they agree"}], "the_modified_layer": {"about": "All in r²SCAN+rVV10, as means over each group. For the surface's own atoms, two numbers are the values before and after the modification. Bonds are judged by distance. A back bond joins two of the starting surface's atoms, other than H and terminal groups, and counts as broken once it's 25% longer or another atom has gone into it. ICOHP (more negative for a stronger covalent bond, and not a bond energy) and the bond order ICOBI come from our DFT code's own, still provisional projection, and compare only between bonds of the same elements. Bader's charges are left out where their basins are in doubt. Löwdin's depend on the projection, and show only trends.", "added_atoms": [{"atoms": "1 Br, bonded to 1 Ga", "height_over_those_Å": 2.48, "Bader_charge_e": -0.62, "Löwdin_charge_e": -0.3, "Br–Ga": {"length_Å": 2.478, "ICOHP_eV": -4.55, "ICOBI": 0.63}}], "lowest_and_highest_added_atom_over_the_starting_top_Å": [-0.05, -0.05], "mean_distance_to_the_nearest_like_added_atom_Å": {"Br": 11.01}, "the_surface's_atoms": [{"atoms": "1 Ga, bonded to 1 Br of the added atoms", "rise_Å": -0.1, "Bader_charge_e": [1.69, 1.61], "change_of_Löwdin_charge_e": -0.09, "back_bonds_an_atom": {"before": 3.0, "kept": 3.0}, "kept_back_bonds": {"to": "N", "length_Å": [1.948, 1.92], "ICOHP_eV": [-5.66, -5.96], "ICOBI": [0.665, 0.717]}}], "broken_back_bonds_in_the_cell": 0}, "levels_eV": {"about": "The edges are the highest filled and lowest empty levels on the mesh, from the vacuum over the top face. The whole slab's are often states of its untreated back, so the upper half's take only levels with a third or more of their weight above about the starting slab's middle, and can jump by 1 eV or more as a level crosses that share. They are a thin slab's, which may be surface states, and aren't the bulk's ionisation energy or electron affinity.", "edges": {"r²SCAN+rVV10": {"before": {"whole_slab": [-5.29, -2.61], "upper_half": [-5.29, -1.78]}, "after": {"whole_slab": [-5.63, -2.96], "upper_half": [-5.63, -2.11]}}, "HSE06": {"before": {"whole_slab": [-5.84, -2.39], "upper_half": [-5.84, -1.61]}, "after": {"whole_slab": [-6.18, -2.74], "upper_half": [-6.18, -1.94]}}}, "rise_of_the_vacuum_level_over_the_held_atoms'_potential": {"r²SCAN+rVV10": 0.35, "RPBE": 0.33, "rev-vdW-DF2": 0.33, "HSE06": 0.35}}, "other_structures": {"others_that_r²SCAN+rVV10_relaxed_to_within_0.01_to_0.2_eV_a_cell": 4, "some_with_other_sites_or_bonds (which needn't be the next lowest)": [{"r²SCAN+rVV10_energy_above_this_one_eV_a_cell": 0.75, "added_atoms": "1 Br bonded to 1 Ga. Broken bonds of the surface's own: 3."}]}, "structure": {"about": "Relaxed in r²SCAN+rVV10, in Cartesian Å, and without its 81 deepest atoms.", "cell": [[11.006, 0.0, 0.0], [-5.503, 9.531, 0.0], [0.0, 0.0, 31.0]], "added": ["Br 1.84 0.00 13.79"], "others": ["H -3.50 7.10 13.79", "H -0.20 1.37 13.79", "H 3.95 1.22 13.75", "H -1.70 7.93 13.74", "H 1.47 2.45 13.72", "H 9.48 2.31 13.71", "H 3.81 5.10 13.71", "H 7.51 2.36 13.71", "H 7.55 5.47 13.71", "H 1.78 8.67 13.70", "H 2.68 3.51 13.69", "H -0.20 8.50 13.69", "H 6.62 3.69 13.68", "H 4.43 8.83 13.66", "H 5.27 7.38 13.65", "H 1.88 5.46 13.64", "H 1.06 6.83 13.63", "H -1.71 4.34 13.62", "H 8.11 0.51 13.61", "H 5.41 5.23 13.60", "H 0.00 4.31 13.58", "H -0.83 5.79 13.57", "H 4.77 2.68 13.55", "H 5.62 1.18 13.55", "H 3.58 7.37 13.52", "N 1.75 3.34 13.31", "N 9.93 1.49 13.31", "N 7.48 3.29 13.31", "N -0.80 7.77 13.31", "N 4.62 4.64 13.31", "N 7.23 0.07 13.31", "N 7.13 6.30 13.30", "N 1.93 6.42 13.30", "N 4.74 1.67 13.29", "N 4.46 7.88 13.29", "N -0.86 4.80 13.27", "Ga 7.33 6.34 11.42", "Ga 10.07 1.59 11.42", "Ga -0.90 7.92 11.41", "Ga 1.83 3.19 11.41", "Ga 7.34 3.19 11.40", "Ga 1.83 9.53 11.40", "Ga 4.59 4.76 11.40", "Ga 1.84 6.36 11.39", "Ga 1.84 0.01 11.31", "Ga 4.60 1.60 11.30", "Ga 4.56 7.94 11.30", "Ga -0.91 4.77 11.29", "N 0.91 1.59 10.76", "N -1.83 9.53 10.75", "N -4.59 7.94 10.75", "N 6.42 4.76 10.73", "N -1.85 6.36 10.73", "N 0.92 7.94 10.73", "N 3.66 3.18 10.73", "N -1.83 3.17 10.72", "N 6.43 1.59 10.72", "N 9.17 0.00 10.72", "N 3.67 6.34 10.71", "N 0.92 4.77 10.71"]}, "run_times": ["r²SCAN+rVV10 relaxation of the starting surface in our DFT code, with other functionals' single points (144 atoms): 469 s on 16 vCPUs (AMD EPYC).", "r²SCAN+rVV10 relaxations of a gas in our DFT code, with other functionals' single points, 5 runs (2 to 4 atoms): 29 to 321 s each on 8 vCPUs (AMD EPYC).", "relaxations with the treatment undone, on the learned potential PET-MAD-S (1.6): 240 s on 16 vCPUs (AMD EPYC 9755).", "HSE06 single points in our DFT code, from r²SCAN+rVV10's states, 2 runs (142 to 144 atoms): 39 s each on one H100.", "basin hopping on the learned potentials PET-MAD-XS and PET-MAD-S (1.6), 3 runs (142 atoms): 1,859 to 2,156 s each on 16 vCPUs (AMD EPYC).", "r²SCAN+rVV10 relaxations of a coverage's candidates in our DFT code, with other functionals' single points (142 atoms): 1,938 s on 16 vCPUs (AMD EPYC).", "relaxations with a learned potential, and not DFT, 3 runs (142 atoms): 1 to 2 s each on one shared H100.", "a look for atoms to remove, on the learned potential PET-MAD-S (1.6): 3 s on 16 vCPUs (Intel Xeon)."]}